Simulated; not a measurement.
{"formula": "AgMoO2(PO4)", "space_group": "P2_1/c", "property": "point defect", "of": {"defect": "S on O's site", "site": ["O", "4e", 0.0373, 0.1644, 0.7556]}, "method": {"name": "r²SCAN supercell at one k-point, searched from several starting structures in PBEsol, relaxed in VASP, given its energies by single points in our DFT code, corrected for its size, and set against HSE06's band edges", "program": "VASP 6.6.1 for the supercells' structures, with our DFT code for their energies, our DFT code for the band edges and the permittivity, and pydefect 0.10.1 for the correction", "known_error": "This sort of defect wasn't checked systematically, but donors' levels deeper than 0.1 eV were 0.4 eV from measured ones on average, and anion vacancies' 0.6 eV; formation energies were 0.5 eV off for Schottky and Frenkel pairs, nearly all in halides, and a like calculation of neutral oxygen vacancies was 0.8 eV off. All those tests but the oxygen vacancies' had VASP's energies for the supercells, and not our DFT code's. The cells weren't relaxed again in our DFT code, which would usually change the energies only slightly. A capture's relaxation and emission peak are more sensitive to that."}, "notes": ["The remaining notes are on the crystal's structure and ground state.", "r²SCAN puts Cu's and Ag's filled d levels too high, so such a compound's gap is typically 0.8 to 1.5 eV too narrow, and can close."], "caution": "Some of these results are doubtful; see the notes after them.", "structure": {"cell": {"a": 6.346, "b": 11.924, "c": 13.408, "beta": 115.66}, "sites": [["Ag", "4e", 0.0829, 0.213, 0.1255], ["Ag", "4e", 0.3725, 0.7019, 0.8587], ["Mo", "4e", 0.1438, 0.1014, 0.8851], ["Mo", "4e", 0.3759, 0.6019, 0.1311], ["P", "4e", 0.1897, 0.1129, 0.4356], ["P", "4e", 0.3663, 0.5414, 0.6233], ["O", "4e", 0.0373, 0.1644, 0.7556], ["O", "4e", 0.0626, 0.5683, 0.1208], ["O", "4e", 0.1072, 0.9613, 0.8581], ["O", "4e", 0.1492, 0.6164, 0.5959], ["O", "4e", 0.1957, 0.2374, 0.4656], ["O", "4e", 0.2741, 0.6752, 0.0078], ["O", "4e", 0.2918, 0.0704, 0.0624], ["O", "4e", 0.2955, 0.096, 0.3526], ["O", "4e", 0.3342, 0.0509, 0.5429], ["O", "4e", 0.444, 0.7037, 0.2316], ["O", "4e", 0.4765, 0.1083, 0.9174], ["O", "4e", 0.4961, 0.5248, 0.7476]], "relaxed_in": "r²SCAN", "starting_structure": "a calculated one from the Materials Project"}, "values": {"host_band_gap_eV": 3.35, "stable_charges": null, "transition_levels": [{"charges": "+4/+3", "above_valence_band_eV": null, "below_conduction_band_eV": null}, {"charges": "+3/+2", "above_valence_band_eV": null, "below_conduction_band_eV": null}, {"charges": "+2/+1", "above_valence_band_eV": null, "below_conduction_band_eV": null}, {"charges": "+1/0", "above_valence_band_eV": 1.14, "below_conduction_band_eV": 2.21}], "formation_energy_with_fermi_level_at_valence_band_top_eV": {"+4": null, "+3": null, "+2": null, "+1": 0.18, "0": null}, "formation_energy_with_fermi_level_in_mid_gap_eV": null, "growth_for_these_energies": {"favours_the_defect": "most", "chemical_potentials_from_elements_at_0_K_eV": {"S": null, "O": null}, "in_equilibrium_with": null}, "unpaired_electrons": {"+4": null, "+3": 1, "+2": 0, "+1": 1, "0": 0}, "capture_of_a_carrier": {"charge_before": 1, "captures": "electron", "zero_phonon_line_eV": 2.21, "relaxation_energy_eV": 0.64, "mean_phonon_energy_meV": 61, "huang_rhys_factor": null, "classical_barrier_to_nonradiative_capture_eV": null, "emission_peak_if_radiative_eV": 1.58, "emission_width_at_300_K_eV": 0.51}}, "ground_state": {"method": "r²SCAN", "program": "our DFT code", "energy_above_hull_meV_per_atom": 0, "magnetic_order": "none"}, "notes_on_the_results": {"notes": ["Charges from +4 to −2 were calculated, in a supercell of 144 atoms whose images lie 12.7 Å apart. There, at one mean-value k-point, away from Γ, VASP relaxed 26 defect structures with PBEsol, and then, with r²SCAN, the best at each charge that the defect held. A relaxation stops, often at its first step in the second functional, once it is predicted to gain under 4 meV more in the first or 8 meV in the second, and that gain is counted. One that runs out of steps may have up to 50 meV left. The size correction (after Kumagai and Oba) uses a static permittivity of 12.9 to 18.3 by axis. Of three sites it is on the one that is lowest at a charge of 0, by 1.39 and 1.66 eV in PBEsol. Its other charges were started only there, and on another site its levels may differ. Of the twelve sites that O has, only three were calculated.", "Aligned by the mean electrostatic potential, HSE06's valence-band top lies 0.84 eV below r²SCAN's, and its conduction-band bottom 0.37 eV above r²SCAN's, whose gap is 2.15 eV with the supercell's settings. Unless it is said below, a deep level stays put while those edges move, so its depth changes by that edge's shift.", "The formation energies and levels are from single points in our DFT code with r²SCAN, at the same k-point, on the structures that VASP relaxed: the perfect cell's and the defect's at charges of +4, +3, +2, +1, 0, −1 and −2, and also as the trapped hole distorts it. The elements' energies are our DFT code's too, as the chemical potentials are. The structures, the spins, the orbitals that decide which states count and the relaxation that follows a capture are VASP's. So are r²SCAN's own gap and band edges above, and the energy by which the perfect crystal traps a carrier, which therefore compares only roughly with the energies here.", "At a charge of 0, it has 1 Mo at 2.18 Å and 2 Ag at 2.35 to 2.45 Å, where O had 1 Mo at 1.74 Å and 2 Ag at 2.39 to 2.42 Å, and lies 0.4 Å off the site. At a charge of −1, with one unpaired electron and 67% of the atoms' spin on one Mo, it has 1 Mo at 2.25 Å and 2 Ag at 2.36 Å, where O had 1 Mo at 1.74 Å and 2 Ag at 2.39 to 2.42 Å, and lies 0.4 Å off the site. At a charge of +1, with one unpaired electron and 67% of the atoms' spin on one S and two Ag, it has 1 Mo at 2.31 Å and 2 Ag at 2.37 to 2.47 Å, where O had 1 Mo at 1.74 Å and 2 Ag at 2.39 to 2.42 Å, and lies 0.5 Å off the site. At a charge of +3, with one unpaired electron and 64% of the atoms' spin on one Ag, one S and one O, it has 1 O at 1.61 Å, where O had 1 Mo at 1.74 Å (of which 1 Mo is now 2.47 Å away), and lies 0.6 Å off the site, and one O atom has moved 1.8 Å towards the defect's site. At a charge of +4, it has 1 O at 1.57 Å, where O had 1 Mo at 1.74 Å (of which 1 Mo is now 2.55 Å away), and lies 0.7 Å off the site, and one O atom has moved 1.9 Å towards the defect's site.", "At a charge of +1 the defect can capture an electron from the conduction-band bottom, which frees 2.21 eV. The atoms then move, by 5.9 amu^½ Å in mass-weighted distance, and give 0.64 eV to phonons, so the emission peaks at 1.58 eV. Of that relaxation, 0.25 eV is the correction for the cell's size, mostly for the ions' polarisation beyond it. The motion and its forces are only those within the cell. By the forces that set off that motion, the phonons' mean energy is 61 meV. That makes the band 0.46 eV wide at half its height in the cold, and 0.51 eV at 300 K. The classical barrier to capture and the Huang–Rhys factor are too sensitive to the small forces that were left on the initial structure to be given. Any error in HSE06's gap passes into these energies. Stiff modes rule the phonons' mean energy, and far softer ones the atoms' motion, so a Huang–Rhys factor made from that energy couldn't be trusted. The electron is taken from its band's edge, though by this method it first traps itself in this crystal, by 0.52 eV, which would lower the zero-phonon line by as much. In our tests in GaN, this method's emission peaks were 0.15 to 0.9 eV too low.", "At a charge of −1, but for the move of the conduction-band bottom to HSE06's, electrons are bound hardly more deeply than in the perfect crystal, if at all, and may lie on the host. So that charge isn't counted. The closed shell at a charge of +2 came out unstable beside a stable open one, from whose structure it wasn't started. So a lower form or spin of it may have been missed, and its energy and levels aren't settled. Whether a charge more negative than 0 is stable isn't known, since that turns on an energy that this method can't give.", "These numbers aren't settled, and are only for information. Counted from the valence-band top, the runs put the level (+3/+1) at 0.83 eV and the level (0/−1) at 2.83 eV.", "O₂ is taken as no richer than at 1000 K and 1 bar, and all else is at 0 K. With the Fermi level near enough to the valence-band top its energy is below zero, so it would form until it had pushed the Fermi level back.", "The size correction reaches 1.7 eV, so the energy at a charge of +4 is less sure. By this method, the last hole at a charge of +4 is bound hardly more deeply, if at all, than one that traps itself in the perfect crystal, which gains 0.62 eV with its self-interaction avoided. So it may belong or pass to the host, and that charge may not be stable. Its structure at a charge of +2 isn't described here, and may differ by bonds that are broken or made. No charge more positive than +4 was calculated, though it may reach one, so a level may be missing, and the formation energy too high. An electron that might trap itself beside it wasn't sought. Only the nearest neighbours are listed, so longer bonds may be left out. In such a compound of Mo, HSE06's gap may be too wide as well as too narrow, and the levels' depths err with it. The edges' error also passes into the formation energies of charged states, and of those with a shallow or localised carrier.", "With two or more holes, this defect may have a lower structure than the search found, since the atoms around it can then bond or move in more ways than were tried. So the values that this is likeliest to change aren't given, and the others are for the structures that were found.", "A further or more stable competing phase may rule out the chemical potentials that this study found for its formation energies, so those potentials aren't given. That would shift all its formation energies alike, by up to some tenths of an eV, so some of them aren't given. The transition levels don't depend on the chemical potentials."]}, "run_times": {"this_property": ["Our DFT code, r²SCAN single point (72 atoms, 12 k-points): 20 s on 16 vCPUs (Intel Xeon).", "Our DFT code, HSE06 single point with band energies (72 atoms, 6 k-points, bands at 1 k-point): 4.4 min on 32 vCPUs (Intel Xeon).", "Our DFT code, r²SCAN single point with band energies (72 atoms, 24 k-points, bands at 4 k-points): 16 s on 16 vCPUs (AMD EPYC).", "Our DFT code, r²SCAN DFPT Γ-point phonons, permittivity and Born charges with their ground state (72 atoms, 20 k-points, further k-points of its own for the field's response): 19 min on 16 vCPUs (Intel Xeon).", "pydefect, finite-size charge corrections, 35 runs: 2 to 4 s each on 4 vCPUs, summing to 79 s.", "Our DFT code, r²SCAN single point, 9 runs (144 atoms, 1 k-point): from 2.4 min (spin-polarised, charged cell) to 7.0 min on 4 vCPUs (Intel Xeon), summing to 35 min.", "Our DFT code, r²SCAN single point with band energies (72 atoms, 24 k-points, bands at 12 k-points): 5.2 min on 4 vCPUs (Intel Xeon).", "Its runs, timed or not, include those on the perfect crystal, and any on an element, but not those behind its hull of competing phases."]}}